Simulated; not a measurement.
{"formula": "BaGa2Si2O8", "space_group": "C2/c", "property": "infrared spectrum", "method": {"name": "r²SCAN, from the harmonic vibrations at Γ and the Born charges", "program": "dft", "known_error": "In our tests of r²SCAN on 200 measured infrared and Raman lines of 41 crystals, half of the frequencies were within 1.6% and nine in ten within 7%, soft ones worst, but no intensity was compared with a measurement."}, "notes": ["By symmetry, the optical modes are 39Ag + 39Bg, seen in Raman spectra alone; and 38Au + 37Bu, seen in infrared spectra alone.", "Only a few kinds of bond are examined in naming a mode's motion, so it may also stretch others.", "The lines are at their harmonic, transverse frequencies. Stability away from Γ wasn't calculated. Intensities are areas, averaged over directions and for a mole of the formula as it's written. A relative one has the largest as 100, and is null where symmetry forbids the line. Brackets give the direction of the field that is absorbed. Only the main shares of the kinetic energy are given.", "The remaining notes are on the crystal's structure and ground state.", "A real form can lie above another if it is made at high pressure or temperature. DFT can also misrank two forms, as r²SCAN puts rutile above anatase, and hcp Co above bcc.", "The gap in r²SCAN is typically 20 to 30% too narrow, by our tests."], "caution": "Some of these results are doubtful; see the notes after them.", "structure": {"cell": {"a": 13.497, "b": 13.243, "c": 8.75, "beta": 100.86}, "sites": [["Ba", "8f", 0.1861, 0.2499, 0.2157], ["Ga", "8f", 0.0762, 0.1239, 0.534], ["Ga", "8f", 0.1301, 0.434, 0.886], ["Si", "8f", 0.0766, 0.3621, 0.5204], ["Si", "8f", 0.1444, 0.0706, 0.9046], ["O", "8f", 0.0447, 0.3676, 0.9917], ["O", "8f", 0.0604, 0.1172, 0.9967], ["O", "8f", 0.1072, 0.2496, 0.4689], ["O", "8f", 0.1159, 0.4308, 0.3894], ["O", "8f", 0.1353, 0.051, 0.3984], ["O", "8f", 0.1376, 0.3838, 0.6951], ["O", "8f", 0.1425, 0.1187, 0.7341], ["O", "8f", 0.2499, 0.1159, 0.0043]], "relaxed_in": "r²SCAN", "starting_structure": "a measured one from the Crystallography Open Database"}, "values": {"infrared_active_lines": 75, "strongest_line_cm-1": 912, "its_intensity_km_per_mol": 1185, "total_intensity_km_per_mol": 8186, "highest_polar_longitudinal_frequency_cm-1": 1100, "lines": [{"frequency_cm-1": 46, "symmetry": "Ag", "relative_intensity": null, "raman_active": true, "kinetic_energy": "Ba 76%, O 16%"}, {"frequency_cm-1": 50, "symmetry": "Bu (⊥ b)", "relative_intensity": 0, "raman_active": false, "kinetic_energy": "Ba 58%, O 22%"}, {"frequency_cm-1": 60, "symmetry": "Bg", "relative_intensity": null, "raman_active": true, "kinetic_energy": "O 37%, Ba 36%, Ga 20%"}, {"frequency_cm-1": 62, "symmetry": "Bu (⊥ b)", "relative_intensity": 4, "raman_active": false, "kinetic_energy": "Ba 55%, O 26%"}, {"frequency_cm-1": 64, "symmetry": "Au (∥ b)", "relative_intensity": 0, "raman_active": false, "kinetic_energy": "O 40%, Ba 28%, Ga 22%"}, {"frequency_cm-1": 65, "symmetry": "Bg", "relative_intensity": null, "raman_active": true, "kinetic_energy": "Ba 73%"}, {"frequency_cm-1": 67, "symmetry": "Ag", "relative_intensity": null, "raman_active": true, "kinetic_energy": "Ba 88%"}, {"frequency_cm-1": 72, "symmetry": "Au (∥ b)", "relative_intensity": 0, "raman_active": false, "kinetic_energy": "Ba 61%, O 22%"}, {"frequency_cm-1": 74, "symmetry": "Bg", "relative_intensity": null, "raman_active": true, "kinetic_energy": "Ba 77%, O 15%"}, {"frequency_cm-1": 78, "symmetry": "Au (∥ b)", "relative_intensity": 0, "raman_active": false, "kinetic_energy": "O 71%, Ba 21%"}, {"frequency_cm-1": 90, "symmetry": "Bg", "relative_intensity": null, "raman_active": true, "kinetic_energy": "Ba 45%, O 30%"}, {"frequency_cm-1": 90, "symmetry": "Au (∥ b)", "relative_intensity": 0, "raman_active": false, "kinetic_energy": "Ba 65%, O 25%"}, {"frequency_cm-1": 91, "symmetry": "Ag", "relative_intensity": null, "raman_active": true, "kinetic_energy": "O 76%, Ga 18%"}, {"frequency_cm-1": 93, "symmetry": "Bg", "relative_intensity": null, "raman_active": true, "kinetic_energy": "O 54%, Ga 27%"}, {"frequency_cm-1": 96, "symmetry": "Bu (⊥ b)", "relative_intensity": 0, "raman_active": false, "kinetic_energy": "Ga 35%, O 31%, Ba 26%"}, {"frequency_cm-1": 98, "symmetry": "Ag", "relative_intensity": null, "raman_active": true, "kinetic_energy": "Ba 50%, O 34%"}, {"frequency_cm-1": 99, "symmetry": "Au (∥ b)", "relative_intensity": 5, "raman_active": false, "kinetic_energy": "Ba 57%, O 26%"}, {"frequency_cm-1": 101, "symmetry": "Ag", "relative_intensity": null, "raman_active": true, "kinetic_energy": "O 52%, Ga 22%, Ba 20%"}, {"frequency_cm-1": 102, "symmetry": "Bg", "relative_intensity": null, "raman_active": true, "kinetic_energy": "O 63%, Ga 18%, Ba 16%"}, {"frequency_cm-1": 104, "symmetry": "Au (∥ b)", "relative_intensity": 0, "raman_active": false, "kinetic_energy": "O 54%, Ga 26%, Ba 16%"}, {"frequency_cm-1": 110, "symmetry": "Ag", "relative_intensity": null, "raman_active": true, "kinetic_energy": "O 61%, Ga 23%"}, {"frequency_cm-1": 111, "symmetry": "Bu (⊥ b)", "relative_intensity": 2, "raman_active": false, "kinetic_energy": "Ga 35%, O 34%, Ba 20%"}, {"frequency_cm-1": 116, "symmetry": "Ag", "relative_intensity": null, "raman_active": true, "kinetic_energy": "O 62%, Ga 17%"}, {"frequency_cm-1": 119, "symmetry": "Bu (⊥ b)", "relative_intensity": 4, "raman_active": false, "kinetic_energy": "Ba 47%, O 32%"}, {"frequency_cm-1": 120, "symmetry": "Bg", "relative_intensity": null, "raman_active": true, "kinetic_energy": "O 75%"}, {"frequency_cm-1": 125, "symmetry": "Ag", "relative_intensity": null, "raman_active": true, "kinetic_energy": "O 54%, Ga 21%"}, {"frequency_cm-1": 134, "symmetry": "Bg", "relative_intensity": null, "raman_active": true, "kinetic_energy": "O 48%, Ga 32%, Si 16%"}, {"frequency_cm-1": 135, "symmetry": "Bu (⊥ b)", "relative_intensity": 2, "raman_active": false, "kinetic_energy": "O 52%, Ba 23%, Ga 17%"}, {"frequency_cm-1": 140, "symmetry": "Au (∥ b)", "relative_intensity": 0, "raman_active": false, "kinetic_energy": "O 62%, Ga 32%"}, {"frequency_cm-1": 141, "symmetry": "Au (∥ b)", "relative_intensity": 0, "raman_active": false, "kinetic_energy": "O 66%, Ga 25%"}, {"frequency_cm-1": 142, "symmetry": "Ag", "relative_intensity": null, "raman_active": true, "kinetic_energy": "Ga 50%, O 36%"}, {"frequency_cm-1": 147, "symmetry": "Ag", "relative_intensity": null, "raman_active": true, "kinetic_energy": "O 49%, Ga 30%"}, {"frequency_cm-1": 148, "symmetry": "Bg", "relative_intensity": null, "raman_active": true, "kinetic_energy": "O 50%, Ga 32%"}, {"frequency_cm-1": 151, "symmetry": "Bg", "relative_intensity": null, "raman_active": true, "kinetic_energy": "Ga 44%, O 41%"}, {"frequency_cm-1": 155, "symmetry": "Bu (⊥ b)", "relative_intensity": 0, "raman_active": false, "kinetic_energy": "O 65%, Ga 20%"}, {"frequency_cm-1": 157, "symmetry": "Au (∥ b)", "relative_intensity": 0, "raman_active": false, "kinetic_energy": "O 53%, Ga 28%, Si 17%"}, {"frequency_cm-1": 167, "symmetry": "Au (∥ b)", "relative_intensity": 2, "raman_active": false, "kinetic_energy": "O 59%, Ga 23%"}, {"frequency_cm-1": 169, "symmetry": "Ag", "relative_intensity": null, "raman_active": true, "kinetic_energy": "Ga 43%, O 41%, Si 15%"}, {"frequency_cm-1": 173, "symmetry": "Bu (⊥ b)", "relative_intensity": 0, "raman_active": false, "kinetic_energy": "O 76%, Ga 16%"}, {"frequency_cm-1": 176, "symmetry": "Bg", "relative_intensity": null, "raman_active": true, "kinetic_energy": "O 44%, Ga 30%, Ba 17%"}, {"frequency_cm-1": 176, "symmetry": "Ag", "relative_intensity": null, "raman_active": true, "kinetic_energy": "Ga 57%, O 27%, Si 17%"}, {"frequency_cm-1": 184, "symmetry": "Bu (⊥ b)", "relative_intensity": 2, "raman_active": false, "kinetic_energy": "O 85%"}, {"frequency_cm-1": 189, "symmetry": "Au (∥ b)", "relative_intensity": 0, "raman_active": false, "kinetic_energy": "O 53%, Ga 28%, Si 17%"}, {"frequency_cm-1": 194, "symmetry": "Ag", "relative_intensity": null, "raman_active": true, "kinetic_energy": "O 56%, Ga 25%, Si 18%"}, {"frequency_cm-1": 196, "symmetry": "Bu (⊥ b)", "relative_intensity": 10, "raman_active": false, "kinetic_energy": "O 71%, Ga 24%"}, {"frequency_cm-1": 199, "symmetry": "Bg", "relative_intensity": null, "raman_active": true, "kinetic_energy": "O 64%, Ga 19%, Si 16%"}, {"frequency_cm-1": 202, "symmetry": "Au (∥ b)", "relative_intensity": 3, "raman_active": false, "kinetic_energy": "O 63%, Ga 34%"}, {"frequency_cm-1": 204, "symmetry": "Bu (⊥ b)", "relative_intensity": 0, "raman_active": false, "kinetic_energy": "O 64%, Ga 24%"}, {"frequency_cm-1": 207, "symmetry": "Bg", "relative_intensity": null, "raman_active": true, "kinetic_energy": "O 70%, Ga 21%"}, {"frequency_cm-1": 212, "symmetry": "Ag", "relative_intensity": null, "raman_active": true, "kinetic_energy": "O 73%"}, {"frequency_cm-1": 217, "symmetry": "Bg", "relative_intensity": null, "raman_active": true, "kinetic_energy": "Ga 60%, O 33%"}, {"frequency_cm-1": 219, "symmetry": "Au (∥ b)", "relative_intensity": 13, "raman_active": false, "kinetic_energy": "Ga 44%, O 40%"}, {"frequency_cm-1": 221, "symmetry": "Bu (⊥ b)", "relative_intensity": 1, "raman_active": false, "kinetic_energy": "Ga 59%, O 39%"}, {"frequency_cm-1": 224, "symmetry": "Bg", "relative_intensity": null, "raman_active": true, "kinetic_energy": "Ga 53%, O 44%"}, {"frequency_cm-1": 238, "symmetry": "Bu (⊥ b)", "relative_intensity": 10, "raman_active": false, "kinetic_energy": "Ga 47%, O 47%"}, {"frequency_cm-1": 245, "symmetry": "Au (∥ b)", "relative_intensity": 1, "raman_active": false, "kinetic_energy": "Ga 47%, O 46%"}, {"frequency_cm-1": 246, "symmetry": "Ag", "relative_intensity": null, "raman_active": true, "kinetic_energy": "Ga 55%, O 39%"}, {"frequency_cm-1": 270, "symmetry": "Bu (⊥ b)", "relative_intensity": 2, "raman_active": false, "kinetic_energy": "O 75%, Ga 23%"}, {"frequency_cm-1": 271, "symmetry": "Ag", "relative_intensity": null, "raman_active": true, "kinetic_energy": "O 75%, Ga 20%"}, {"frequency_cm-1": 274, "symmetry": "Bg", "relative_intensity": null, "raman_active": true, "kinetic_energy": "O 84%"}, {"frequency_cm-1": 278, "symmetry": "Au (∥ b)", "relative_intensity": 2, "raman_active": false, "kinetic_energy": "O 66%, Ga 32%"}, {"frequency_cm-1": 281, "symmetry": "Bg", "relative_intensity": null, "raman_active": true, "kinetic_energy": "O 80%"}, {"frequency_cm-1": 294, "symmetry": "Bu (⊥ b)", "relative_intensity": 6, "raman_active": false, "kinetic_energy": "O 82%"}, {"frequency_cm-1": 304, "symmetry": "Bu (⊥ b)", "relative_intensity": 6, "raman_active": false, "kinetic_energy": "O 93%"}, {"frequency_cm-1": 308, "symmetry": "Ag", "relative_intensity": null, "raman_active": true, "kinetic_energy": "O 78%, Ga 18%"}, {"frequency_cm-1": 309, "symmetry": "Au (∥ b)", "relative_intensity": 1, "raman_active": false, "kinetic_energy": "O 75%, Ga 19%"}, {"frequency_cm-1": 310, "symmetry": "Ag", "relative_intensity": null, "raman_active": true, "kinetic_energy": "O 64%, Ga 28%"}, {"frequency_cm-1": 312, "symmetry": "Bg", "relative_intensity": null, "raman_active": true, "kinetic_energy": "O 86%"}, {"frequency_cm-1": 312, "symmetry": "Au (∥ b)", "relative_intensity": 3, "raman_active": false, "kinetic_energy": "O 85%"}, {"frequency_cm-1": 317, "symmetry": "Bu (⊥ b)", "relative_intensity": 6, "raman_active": false, "kinetic_energy": "O 75%, Ga 16%"}, {"frequency_cm-1": 326, "symmetry": "Au (∥ b)", "relative_intensity": 4, "raman_active": false, "kinetic_energy": "O 66%, Ga 30%"}, {"frequency_cm-1": 330, "symmetry": "Ag", "relative_intensity": null, "raman_active": true, "kinetic_energy": "O 81%, Ga 15%"}, {"frequency_cm-1": 330, "symmetry": "Bg", "relative_intensity": null, "raman_active": true, "kinetic_energy": "O 91%"}, {"frequency_cm-1": 332, "symmetry": "Bu (⊥ b)", "relative_intensity": 3, "raman_active": false, "kinetic_energy": "O 81%"}, {"frequency_cm-1": 340, "symmetry": "Ag", "relative_intensity": null, "raman_active": true, "kinetic_energy": "O 60%, Si 27%"}, {"frequency_cm-1": 347, "symmetry": "Au (∥ b)", "relative_intensity": 0, "raman_active": false, "kinetic_energy": "O 76%, Si 17%"}, {"frequency_cm-1": 354, "symmetry": "Bg", "relative_intensity": null, "raman_active": true, "kinetic_energy": "O 65%, Si 21%"}, {"frequency_cm-1": 357, "symmetry": "Ag", "relative_intensity": null, "raman_active": true, "kinetic_energy": "O 89%"}, {"frequency_cm-1": 358, "symmetry": "Bu (⊥ b)", "relative_intensity": 6, "raman_active": false, "kinetic_energy": "O 54%, Ga 24%, Si 22%"}, {"frequency_cm-1": 360, "symmetry": "Au (∥ b)", "relative_intensity": 2, "raman_active": false, "kinetic_energy": "O 63%, Ga 20%, Si 17%"}, {"frequency_cm-1": 367, "symmetry": "Bg", "relative_intensity": null, "raman_active": true, "kinetic_energy": "O 60%, Ga 26%"}, {"frequency_cm-1": 418, "symmetry": "Bg", "relative_intensity": null, "raman_active": true, "kinetic_energy": "O 86%"}, {"frequency_cm-1": 420, "symmetry": "Bu (⊥ b)", "relative_intensity": 16, "raman_active": false, "kinetic_energy": "O 81%"}, {"frequency_cm-1": 430, "symmetry": "Au (∥ b)", "relative_intensity": 1, "raman_active": false, "kinetic_energy": "O 91%"}, {"frequency_cm-1": 438, "symmetry": "Bu (⊥ b)", "relative_intensity": 17, "raman_active": false, "kinetic_energy": "O 81%"}, {"frequency_cm-1": 439, "symmetry": "Ag", "relative_intensity": null, "raman_active": true, "kinetic_energy": "O 83%"}, {"frequency_cm-1": 441, "symmetry": "Ag", "relative_intensity": null, "raman_active": true, "kinetic_energy": "O 93%"}, {"frequency_cm-1": 442, "symmetry": "Bg", "relative_intensity": null, "raman_active": true, "kinetic_energy": "O 75%, Ga 19%"}, {"frequency_cm-1": 447, "symmetry": "Au (∥ b)", "relative_intensity": 1, "raman_active": false, "kinetic_energy": "O 85%"}, {"frequency_cm-1": 466, "symmetry": "Au (∥ b)", "relative_intensity": 14, "raman_active": false, "kinetic_energy": "O 72%, Si 19%"}, {"frequency_cm-1": 467, "symmetry": "Bu (⊥ b)", "relative_intensity": 8, "raman_active": false, "kinetic_energy": "O 79%"}, {"frequency_cm-1": 467, "symmetry": "Ag", "relative_intensity": null, "raman_active": true, "kinetic_energy": "O 62%, Si 30%"}, {"frequency_cm-1": 474, "symmetry": "Au (∥ b)", "relative_intensity": 3, "raman_active": false, "kinetic_energy": "O 70%, Si 23%"}, {"frequency_cm-1": 480, "symmetry": "Bu (⊥ b)", "relative_intensity": 5, "raman_active": false, "kinetic_energy": "O 53%, Si 27%, Ga 21%"}, {"frequency_cm-1": 481, "symmetry": "Bg", "relative_intensity": null, "raman_active": true, "kinetic_energy": "O 57%, Si 25%, Ga 18%"}, {"frequency_cm-1": 483, "symmetry": "Bg", "relative_intensity": null, "raman_active": true, "kinetic_energy": "O 87%"}, {"frequency_cm-1": 491, "symmetry": "Ag", "relative_intensity": null, "raman_active": true, "kinetic_energy": "O 96%"}, {"frequency_cm-1": 515, "symmetry": "Bu (⊥ b)", "relative_intensity": 6, "raman_active": false, "kinetic_energy": "O 63%, Si 29%"}, {"frequency_cm-1": 520, "symmetry": "Bg", "relative_intensity": null, "raman_active": true, "kinetic_energy": "O 65%, Si 27%"}, {"frequency_cm-1": 520, "symmetry": "Au (∥ b)", "relative_intensity": 0, "raman_active": false, "kinetic_energy": "O 68%, Si 25%"}, {"frequency_cm-1": 530, "symmetry": "Bu (⊥ b)", "relative_intensity": 3, "raman_active": false, "kinetic_energy": "O 49%, Si 33%, Ga 18%"}, {"frequency_cm-1": 531, "symmetry": "Ag", "relative_intensity": null, "raman_active": true, "kinetic_energy": "O 60%, Si 30%"}, {"frequency_cm-1": 535, "symmetry": "Bg", "relative_intensity": null, "raman_active": true, "kinetic_energy": "O 47%, Si 35%, Ga 18%"}, {"frequency_cm-1": 536, "symmetry": "Au (∥ b)", "relative_intensity": 6, "raman_active": false, "kinetic_energy": "O 48%, Si 29%, Ga 24%"}, {"frequency_cm-1": 552, "symmetry": "Ag", "relative_intensity": null, "raman_active": true, "kinetic_energy": "O 53%, Si 24%, Ga 22%"}, {"frequency_cm-1": 576, "symmetry": "Bg", "relative_intensity": null, "raman_active": true, "kinetic_energy": "O 55%, Si 39%"}, {"frequency_cm-1": 580, "symmetry": "Bu (⊥ b)", "relative_intensity": 14, "raman_active": false, "kinetic_energy": "O 55%, Si 40%"}, {"frequency_cm-1": 587, "symmetry": "Bg", "relative_intensity": null, "raman_active": true, "kinetic_energy": "O 56%, Si 37%"}, {"frequency_cm-1": 592, "symmetry": "Bu (⊥ b)", "relative_intensity": 10, "raman_active": false, "kinetic_energy": "O 52%, Si 38%"}, {"frequency_cm-1": 595, "symmetry": "Au (∥ b)", "relative_intensity": 3, "raman_active": false, "kinetic_energy": "O 51%, Si 36%"}, {"frequency_cm-1": 602, "symmetry": "Ag", "relative_intensity": null, "raman_active": true, "kinetic_energy": "O 47%, Si 39%"}, {"frequency_cm-1": 609, "symmetry": "Au (∥ b)", "relative_intensity": 1, "raman_active": false, "kinetic_energy": "O 53%, Si 34%"}, {"frequency_cm-1": 609, "symmetry": "Ag", "relative_intensity": null, "raman_active": true, "kinetic_energy": "O 50%, Si 35%"}, {"frequency_cm-1": 625, "symmetry": "Bu (⊥ b)", "relative_intensity": 10, "raman_active": false, "kinetic_energy": "O 63%, Si 26%"}, {"frequency_cm-1": 641, "symmetry": "Au (∥ b)", "relative_intensity": 4, "raman_active": false, "kinetic_energy": "O 63%, Si 28%"}, {"frequency_cm-1": 644, "symmetry": "Ag", "relative_intensity": null, "raman_active": true, "kinetic_energy": "O 61%, Si 27%"}, {"frequency_cm-1": 646, "symmetry": "Bg", "relative_intensity": null, "raman_active": true, "kinetic_energy": "O 63%, Si 27%"}, {"frequency_cm-1": 653, "symmetry": "Bu (⊥ b)", "relative_intensity": 10, "raman_active": false, "kinetic_energy": "O 61%, Si 28%"}, {"frequency_cm-1": 657, "symmetry": "Ag", "relative_intensity": null, "raman_active": true, "kinetic_energy": "O 61%, Si 28%"}, {"frequency_cm-1": 664, "symmetry": "Au (∥ b)", "relative_intensity": 0, "raman_active": false, "kinetic_energy": "O 64%, Si 26%"}, {"frequency_cm-1": 672, "symmetry": "Bg", "relative_intensity": null, "raman_active": true, "kinetic_energy": "O 65%, Si 22%"}, {"frequency_cm-1": 912, "symmetry": "Bu (⊥ b)", "relative_intensity": 100, "raman_active": false, "kinetic_energy": "O 71%, Si 29%", "motion": "stretches Si–O"}, {"frequency_cm-1": 914, "symmetry": "Bg", "relative_intensity": null, "raman_active": true, "kinetic_energy": "O 70%, Si 30%", "motion": "stretches Si–O"}, {"frequency_cm-1": 917, "symmetry": "Au (∥ b)", "relative_intensity": 89, "raman_active": false, "kinetic_energy": "O 68%, Si 31%", "motion": "stretches Si–O"}, {"frequency_cm-1": 918, "symmetry": "Ag", "relative_intensity": null, "raman_active": true, "kinetic_energy": "O 68%, Si 32%", "motion": "stretches Si–O"}, {"frequency_cm-1": 924, "symmetry": "Bg", "relative_intensity": null, "raman_active": true, "kinetic_energy": "O 67%, Si 33%", "motion": "stretches Si–O"}, {"frequency_cm-1": 925, "symmetry": "Bu (⊥ b)", "relative_intensity": 37, "raman_active": false, "kinetic_energy": "O 67%, Si 33%", "motion": "stretches Si–O"}, {"frequency_cm-1": 933, "symmetry": "Au (∥ b)", "relative_intensity": 51, "raman_active": false, "kinetic_energy": "O 67%, Si 33%", "motion": "stretches Si–O"}, {"frequency_cm-1": 938, "symmetry": "Ag", "relative_intensity": null, "raman_active": true, "kinetic_energy": "O 78%, Si 21%", "motion": "stretches Si–O"}, {"frequency_cm-1": 952, "symmetry": "Bu (⊥ b)", "relative_intensity": 25, "raman_active": false, "kinetic_energy": "O 83%", "motion": "stretches Si–O"}, {"frequency_cm-1": 954, "symmetry": "Au (∥ b)", "relative_intensity": 0, "raman_active": false, "kinetic_energy": "O 90%", "motion": "stretches Si–O"}, {"frequency_cm-1": 956, "symmetry": "Ag", "relative_intensity": null, "raman_active": true, "kinetic_energy": "O 72%, Si 27%", "motion": "stretches Si–O"}, {"frequency_cm-1": 958, "symmetry": "Bg", "relative_intensity": null, "raman_active": true, "kinetic_energy": "O 69%, Si 30%", "motion": "stretches Si–O"}, {"frequency_cm-1": 961, "symmetry": "Ag", "relative_intensity": null, "raman_active": true, "kinetic_energy": "O 73%, Si 27%", "motion": "stretches Si–O"}, {"frequency_cm-1": 964, "symmetry": "Ag", "relative_intensity": null, "raman_active": true, "kinetic_energy": "O 80%, Si 19%", "motion": "stretches Si–O"}, {"frequency_cm-1": 965, "symmetry": "Bu (⊥ b)", "relative_intensity": 15, "raman_active": false, "kinetic_energy": "O 94%", "motion": "stretches Si–O"}, {"frequency_cm-1": 965, "symmetry": "Au (∥ b)", "relative_intensity": 0, "raman_active": false, "kinetic_energy": "O 83%, Si 15%", "motion": "stretches Si–O"}, {"frequency_cm-1": 966, "symmetry": "Bg", "relative_intensity": null, "raman_active": true, "kinetic_energy": "O 93%", "motion": "stretches Si–O"}, {"frequency_cm-1": 970, "symmetry": "Bg", "relative_intensity": null, "raman_active": true, "kinetic_energy": "O 83%, Si 15%", "motion": "stretches Si–O"}, {"frequency_cm-1": 975, "symmetry": "Bu (⊥ b)", "relative_intensity": 48, "raman_active": false, "kinetic_energy": "O 71%, Si 29%", "motion": "stretches Si–O"}, {"frequency_cm-1": 977, "symmetry": "Au (∥ b)", "relative_intensity": 1, "raman_active": false, "kinetic_energy": "O 78%, Si 20%", "motion": "stretches Si–O"}, {"frequency_cm-1": 984, "symmetry": "Bg", "relative_intensity": null, "raman_active": true, "kinetic_energy": "O 77%, Si 22%", "motion": "stretches Si–O"}, {"frequency_cm-1": 985, "symmetry": "Ag", "relative_intensity": null, "raman_active": true, "kinetic_energy": "O 83%, Si 17%", "motion": "stretches Si–O"}, {"frequency_cm-1": 986, "symmetry": "Au (∥ b)", "relative_intensity": 0, "raman_active": false, "kinetic_energy": "O 74%, Si 25%", "motion": "stretches Si–O"}, {"frequency_cm-1": 1002, "symmetry": "Bu (⊥ b)", "relative_intensity": 11, "raman_active": false, "kinetic_energy": "O 74%, Si 24%", "motion": "stretches Si–O"}, {"frequency_cm-1": 1004, "symmetry": "Ag", "relative_intensity": null, "raman_active": true, "kinetic_energy": "O 78%, Si 21%", "motion": "stretches Si–O"}, {"frequency_cm-1": 1040, "symmetry": "Ag", "relative_intensity": null, "raman_active": true, "kinetic_energy": "O 70%, Si 30%", "motion": "stretches Si–O"}, {"frequency_cm-1": 1045, "symmetry": "Bu (⊥ b)", "relative_intensity": 50, "raman_active": false, "kinetic_energy": "O 72%, Si 28%", "motion": "stretches Si–O"}, {"frequency_cm-1": 1055, "symmetry": "Au (∥ b)", "relative_intensity": 0, "raman_active": false, "kinetic_energy": "O 69%, Si 31%", "motion": "stretches Si–O"}, {"frequency_cm-1": 1057, "symmetry": "Bu (⊥ b)", "relative_intensity": 12, "raman_active": false, "kinetic_energy": "O 70%, Si 29%", "motion": "stretches Si–O"}, {"frequency_cm-1": 1060, "symmetry": "Bg", "relative_intensity": null, "raman_active": true, "kinetic_energy": "O 71%, Si 28%", "motion": "stretches Si–O"}, {"frequency_cm-1": 1069, "symmetry": "Au (∥ b)", "relative_intensity": 11, "raman_active": false, "kinetic_energy": "O 70%, Si 30%", "motion": "stretches Si–O"}, {"frequency_cm-1": 1081, "symmetry": "Bg", "relative_intensity": null, "raman_active": true, "kinetic_energy": "O 68%, Si 32%", "motion": "stretches Si–O"}]}, "ground_state": {"method": "r²SCAN", "program": "dft", "energy_above_hull_meV_per_atom": 10, "magnetic_order": "none"}, "notes_on_the_results": {"notes": ["The second strongest line, at 917 cm⁻¹, is 89% as strong as the strongest, so a small error could make them change places.", "The Born charges, as means over directions and each element's atoms, are 2.68 for Ba, 2.77 for Ga, 3.11 for Si and −1.81 for O. A line's dipole needn't follow from the mean Born charges, since their principal values run from −2.78 to −1.08 for O.", "The remaining notes are on the crystal's structure and ground state.", "The crystal lies 10 meV per atom above another structure of this formula, one built by analogy with a form of BaAl₂Si₂O₈, in space group P2_1/c."]}, "run_times": {"this_property": ["r²SCAN DFPT Γ-point phonons, permittivity and Born charges with their ground state (52 atoms, 18 k-points, further k-points of its own for the field's response): 5.2 min on 16 vCPUs (Intel Xeon)."]}}